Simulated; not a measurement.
{"material": "amorphous Sc₂O₃ on SiGe", "family": "amorphous insulators on silicon, germanium and other cubic channels", "design": {"channel": "SiGe", "host": "Sc", "guest": null, "share": 0.5, "nitrogen": 0}, "what": "one periodic stack of amorphous Sc₂O₃ and SiGe(001), with two interfaces", "formula": "Sc50Ge44O91Si44", "method": "A stack is periodic, with two abrupt interfaces on SiGe(001), and has no native oxide, interlayer, hydrogen or fixed charge. The insulator has just enough extra anions to take the electrons of the faces' cut bonds. The channel is an unstrained, ordered cell of eight atoms, and not a random alloy. The insulator was melted and quenched between the faces by the learned potential PET-MAD, with every mass set to 25 u, under restraints that keep the channel whole, its back bonds free of anions, the anions apart and the film unpolarised. Then r²SCAN relaxed it for up to about eight steps at one k-point, with the channel's inner planes held, and lined up the two sides by the potentials at their atoms. The insulator's edges are medians over 6 cells of the glass alone, which PET-MAD quenched and r²SCAN relaxed. They are from PBE0 with 1/ε∞ of exact exchange, in one snapshot of PET-MAD's zero-point and 300 K vibrations. The channel's edges are HSE06's at r²SCAN's lattice, with the valence edge raised as spin–orbit coupling raises r²SCAN's. The code is our DFT code, but for the channel's lattice and spin–orbit shift and the glass's ε∞, which are VASP's.", "check_against_measurements": {"summary": "This method failed its check, against internal photoemission from one group on 12 channels and photoemission from seven groups on silicon. Between channels, a change in the insulator's conduction edge over the channel's valence edge was 0.68 eV off (root mean square), where 0.5 was allowed and predicting no change gives 0.70. A change of insulator was 0.69 eV off for electrons, against 0.64, and 0.87 for holes, against 0.92. Without silica, both were about twice as far off as predicting no change. Against internal photoemission, the conduction edges of insulators other than silica lay 0.5 eV too low on silicon, on average, and 0.5 eV too high on germanium. Barriers for holes were 0.7 eV too high on average, and Al₂O₃'s and HfO₂'s on silicon 0.9 to 2.3 eV too high. Nine of the alloy channels weren't compared, SiGe among them. The channel's gap, which the barrier for electrons subtracts, is unchecked, as are the density, the permittivity and the bonds.", "properties": {}}, "caveats": ["The potential feels no long-range field, and it sets where the ions near the interface end up, and so the interface's dipole. Melting eight pairs again in r²SCAN moved their mean barriers by up to 0.7 eV, and the standard errors leave that out.", "A stack has a gap if r²SCAN gives it over 0.3 eV at its one k-point. The others are averaged in, and the mean is unsound if they are the majority.", "By our own rule, a cell is partly crystallised if its cations' strongest Bragg peak is over half a perfect crystal's. Glassy ones have 0.15 to 0.4 of it, and some lie between.", "The hybrid's gaps of these glasses can miss those of real films by about 2 eV either way. Silica's is 9.9 eV against a measured 8.9 (Afanas'ev and Stesmans, 2000)."], "this_stack": {"electron_barrier_ev": 1.636, "hole_barrier_ev": 3.26, "r2scan_gap_at_one_k_point_ev": 1.142}, "mean_of_all_stacks": {"electron_barrier_ev": 1.944, "hole_barrier_ev": 2.953, "percent_with_a_gap": 90.0}, "partly_crystallised": false, "strongest_bragg_peak_of_the_cations": 0.199, "mean_atom_of_the_channel_faces": {"bonds_to_insulator_anions": 2.0, "bonds_to_insulator_cations": 0.0, "bonds_along_the_face": 0.0, "share_with_under_four_bonds": 0.062}, "largest_force_left_ev_angstrom": 0.081, "quench_ps": 14.1, "structure_from_learned_potential": {"lattice_angstrom": [[11.106, 0.0, 0.0], [0.0, 11.106, 0.0], [0.0, 0.0, 31.733]], "sites_fractional": [["Si", 0.0138, 0.0143, 0.4405], ["Ge", 0.2228, 0.2336, 0.4375], ["Si", 0.9716, 0.4667, 0.4405], ["Ge", 0.2668, 0.7505, 0.4393], ["Si", 0.4706, 0.966, 0.4345], ["Ge", 0.7632, 0.2526, 0.4421], ["Si", 0.5033, 0.5098, 0.4339], ["Ge", 0.7268, 0.714, 0.4412], ["Si", 0.1085, 0.3691, 0.3936], ["Ge", 0.372, 0.1183, 0.3946], ["Si", 0.1175, 0.869, 0.3983], ["Ge", 0.377, 0.6237, 0.3898], ["Si", 0.6166, 0.3641, 0.3967], ["Ge", 0.8833, 0.124, 0.3943], ["Si", 0.619, 0.865, 0.3952], ["Ge", 0.8775, 0.6145, 0.3956], ["Si", 0.9987, 0.2462, 0.3483], ["Ge", 0.2396, 0.9949, 0.3513], ["Si", 0.9997, 0.7466, 0.3524], ["Ge", 0.2406, 0.4964, 0.3509], ["Si", 0.4985, 0.2446, 0.3513], ["Ge", 0.746, 0.9982, 0.3527], ["Si", 0.5035, 0.7476, 0.3484], ["Ge", 0.7422, 0.4939, 0.3516], ["Si", 0.1223, 0.125, 0.3062], ["Ge", 0.3778, 0.375, 0.3062], ["Si", 0.1223, 0.625, 0.3062], ["Ge", 0.3778, 0.875, 0.3062], ["Si", 0.6223, 0.125, 0.3062], ["Ge", 0.8778, 0.375, 0.3062], ["Si", 0.6223, 0.625, 0.3062], ["Ge", 0.8778, 0.875, 0.3062], ["Si", 0.0027, 0.0, 0.2625], ["Ge", 0.2472, 0.25, 0.2625], ["Si", 0.0027, 0.5, 0.2625], ["Ge", 0.2472, 0.75, 0.2625], ["Si", 0.5027, 0.0, 0.2625], ["Ge", 0.7472, 0.25, 0.2625], ["Si", 0.5027, 0.5, 0.2625], ["Ge", 0.7472, 0.75, 0.2625], ["Si", 0.1223, 0.375, 0.2187], ["Ge", 0.3778, 0.125, 0.2187], ["Si", 0.1223, 0.875, 0.2187], ["Ge", 0.3778, 0.625, 0.2187], ["Si", 0.6223, 0.375, 0.2187], ["Ge", 0.8778, 0.125, 0.2187], ["Si", 0.6223, 0.875, 0.2187], ["Ge", 0.8778, 0.625, 0.2187], ["Si", 0.0027, 0.25, 0.175], ["Ge", 0.2472, 0.0, 0.175], ["Si", 0.0027, 0.75, 0.175], ["Ge", 0.2472, 0.5, 0.175], ["Si", 0.5027, 0.25, 0.175], ["Ge", 0.7472, 0.0, 0.175], ["Si", 0.5027, 0.75, 0.175], ["Ge", 0.7472, 0.5, 0.175], ["Si", 0.1223, 0.125, 0.1312], ["Ge", 0.3778, 0.375, 0.1312], ["Si", 0.1223, 0.625, 0.1312], ["Ge", 0.3778, 0.875, 0.1312], ["Si", 0.6223, 0.125, 0.1312], ["Ge", 0.8778, 0.375, 0.1312], ["Si", 0.6223, 0.625, 0.1312], ["Ge", 0.8778, 0.875, 0.1312], ["Si", 0.0085, 0.0003, 0.086], ["Ge", 0.2513, 0.2444, 0.0848], ["Si", 0.0063, 0.5005, 0.0875], ["Ge", 0.248, 0.7475, 0.0855], ["Si", 0.5082, 0.0038, 0.0856], ["Ge", 0.746, 0.2504, 0.0858], ["Si", 0.5077, 0.5019, 0.0867], ["Ge", 0.7562, 0.7409, 0.0867], ["Si", 0.1348, 0.3855, 0.0433], ["Ge", 0.3896, 0.1296, 0.0376], ["Si", 0.1213, 0.8693, 0.0397], ["Ge", 0.3907, 0.6316, 0.0425], ["Si", 0.6261, 0.3809, 0.0406], ["Ge", 0.8945, 0.1399, 0.0437], ["Si", 0.645, 0.8823, 0.0457], ["Ge", 0.901, 0.6345, 0.0406], ["Si", 0.9977, 0.2816, 0.9981], ["Ge", 0.2764, 0.979, 0.9925], ["Si", 0.9969, 0.8087, 0.9795], ["Ge", 0.2662, 0.5031, 0.9962], ["Si", 0.4829, 0.2889, 0.9937], ["Ge", 0.799, 0.9909, 0.9993], ["Si", 0.5068, 0.7816, 0.0028], ["Ge", 0.7819, 0.4862, 0.9978], ["O", 0.2666, 0.9488, 0.8459], ["O", 0.4079, 0.875, 0.9783], ["Sc", 0.4437, 0.7755, 0.6048], ["O", 0.0389, 0.4098, 0.8438], ["O", 0.5849, 0.945, 0.7254], ["O", 0.4824, 0.0329, 0.5721], ["O", 0.8687, 0.7518, 0.9664], ["O", 0.2827, 0.8529, 0.6098], ["Sc", 0.3357, 0.0986, 0.8636], ["O", 0.5942, 0.135, 0.6644], ["O", 0.8862, 0.9952, 0.7234], ["Sc", 0.1895, 0.9644, 0.7855], ["O", 0.5913, 0.6601, 0.7834], ["Sc", 0.8377, 0.5137, 0.5188], ["O", 0.8057, 0.1178, 0.5921], ["Sc", 0.7317, 0.6069, 0.7427], ["Sc", 0.9387, 0.5527, 0.8177], ["O", 0.0978, 0.7771, 0.7193], ["Sc", 0.0163, 0.7917, 0.8526], ["O", 0.0525, 0.8583, 0.6422], ["O", 0.5478, 0.8928, 0.6366], ["O", 0.5113, 0.0183, 0.8903], ["O", 0.825, 0.71, 0.7843], ["Sc", 0.2792, 0.5185, 0.6058], ["O", 0.1459, 0.0181, 0.7252], ["O", 0.9575, 0.9396, 0.8839], ["Sc", 0.639, 0.1296, 0.9157], ["Sc", 0.8011, 0.7737, 0.5557], ["Sc", 0.3348, 0.7795, 0.8389], ["O", 0.1247, 0.2793, 0.7032], ["Sc", 0.4738, 0.5226, 0.7787], ["O", 0.2073, 0.4914, 0.9003], ["Sc", 0.8418, 0.0613, 0.5261], ["Sc", 0.932, 0.2467, 0.5945], ["O", 0.5414, 0.0259, 0.473], ["O", 0.1571, 0.4637, 0.5602], ["O", 0.9493, 0.1858, 0.7839], ["Sc", 0.1992, 0.6587, 0.7571], ["O", 0.1267, 0.6431, 0.6166], ["Sc", 0.0184, 0.6789, 0.6721], ["Sc", 0.1914, 0.235, 0.642], ["O", 0.72, 0.7034, 0.6109], ["O", 0.9836, 0.1756, 0.5409], ["O", 0.7638, 0.9593, 0.6525], ["O", 0.6014, 0.4619, 0.7335], ["O", 0.373, 0.3793, 0.9844], ["O", 0.7576, 0.9423, 0.8095], ["O", 0.9038, 0.5357, 0.6489], ["O", 0.6173, 0.4385, 0.6501], ["Sc", 0.7193, 0.0551, 0.7107], ["O", 0.2302, 0.1361, 0.7971], ["O", 0.2382, 0.6622, 0.4833], ["O", 0.9153, 0.6319, 0.5574], ["O", 0.5927, 0.6944, 0.702], ["O", 0.4287, 0.4736, 0.4756], ["O", 0.2997, 0.0692, 0.6538], ["O", 0.2944, 0.391, 0.6512], ["Sc", 0.4988, 0.5539, 0.6811], ["O", 0.5893, 0.7401, 0.9633], ["O", 0.0549, 0.2292, 0.954], ["O", 0.2231, 0.0232, 0.9413], ["O", 0.0599, 0.6613, 0.7964], ["Sc", 0.0099, 0.1324, 0.7158], ["Sc", 0.461, 0.0011, 0.6789], ["O", 0.023, 0.5087, 0.4851], ["O", 0.0201, 0.124, 0.6447], ["O", 0.7775, 0.7117, 0.4942], ["O", 0.8611, 0.4056, 0.573], ["Sc", 0.0128, 0.5134, 0.5922], ["O", 0.4599, 0.1345, 0.8194], ["O", 0.7391, 0.5257, 0.9468], ["O", 0.5454, 0.2398, 0.9517], ["O", 0.4137, 0.6235, 0.6323], ["Sc", 0.2717, 0.4552, 0.8397], ["Sc", 0.2293, 0.6626, 0.92], ["Sc", 0.5397, 0.932, 0.5253], ["Sc", 0.3088, 0.0311, 0.5903], ["O", 0.7042, 0.9401, 0.5486], ["O", 0.2427, 0.2707, 0.8661], ["Sc", 0.5793, 0.3013, 0.6997], ["Sc", 0.6896, 0.7768, 0.8217], ["O", 0.0475, 0.355, 0.6275], ["Sc", 0.8907, 0.0492, 0.8379], ["O", 0.2947, 0.8134, 0.7748], ["O", 0.5171, 0.8639, 0.8126], ["O", 0.6015, 0.6072, 0.4549], ["O", 0.7556, 0.1815, 0.4908], ["Sc", 0.7356, 0.5162, 0.6101], ["O", 0.0183, 0.9172, 0.8022], ["O", 0.2301, 0.1927, 0.5813], ["O", 0.3679, 0.8632, 0.7002], ["O", 0.1817, 0.9757, 0.5483], ["O", 0.668, 0.2027, 0.7449], ["O", 0.1224, 0.1081, 0.4571], ["O", 0.3742, 0.5327, 0.5523], ["Sc", 0.2533, 0.4072, 0.7148], ["O", 0.3765, 0.8674, 0.4553], ["O", 0.5024, 0.7617, 0.544], ["O", 0.3903, 0.7323, 0.8981], ["Sc", 0.9323, 0.8327, 0.7515], ["Sc", 0.2435, 0.4886, 0.5068], ["O", 0.2318, 0.294, 0.4892], ["Sc", 0.815, 0.2939, 0.7628], ["O", 0.3618, 0.5621, 0.7273], ["Sc", 0.0502, 0.053, 0.9224], ["O", 0.4124, 0.2945, 0.7244], ["O", 0.1046, 0.7602, 0.9506], ["Sc", 0.0986, 0.2506, 0.8149], ["O", 0.1061, 0.5347, 0.7076], ["Sc", 0.371, 0.2528, 0.7844], ["Sc", 0.9887, 0.404, 0.6853], ["O", 0.8869, 0.6611, 0.8672], ["Sc", 0.7009, 0.7916, 0.6646], ["O", 0.8472, 0.7304, 0.701], ["Sc", 0.5987, 0.0283, 0.8285], ["O", 0.9587, 0.9563, 0.9749], ["O", 0.1739, 0.7316, 0.8668], ["O", 0.7296, 0.1292, 0.8605], ["O", 0.2199, 0.3746, 0.7815], ["O", 0.0276, 0.1646, 0.8704], ["Sc", 0.1057, 0.3385, 0.9], ["O", 0.6589, 0.7763, 0.8833], ["O", 0.6718, 0.5291, 0.5475], ["Sc", 0.1144, 0.8211, 0.5828], ["O", 0.9331, 0.974, 0.4796], ["Sc", 0.6465, 0.0399, 0.6084], ["Sc", 0.518, 0.5872, 0.5228], ["Sc", 0.9244, 0.9835, 0.6264], ["Sc", 0.7722, 0.6807, 0.9212], ["O", 0.8467, 0.3943, 0.457], ["O", 0.8904, 0.3709, 0.9827], ["Sc", 0.201, 0.9077, 0.6809], ["O", 0.7241, 0.0238, 0.9527], ["O", 0.8443, 0.4696, 0.7689], ["O", 0.3275, 0.6066, 0.8102], ["O", 0.8747, 0.2717, 0.7047], ["Sc", 0.5185, 0.8397, 0.9156], ["Sc", 0.48, 0.8092, 0.75], ["O", 0.4362, 0.3931, 0.8183], ["O", 0.9367, 0.8901, 0.5707], ["Sc", 0.1501, 0.1476, 0.5268]]}, "structure_after_r2scan": {"lattice_angstrom": [[11.106, 0.0, 0.0], [0.0, 11.106, 0.0], [0.0, 0.0, 31.733]], "sites_fractional": [["Si", 0.0075, 0.0131, 0.4407], ["Ge", 0.2153, 0.2323, 0.4382], ["Si", 0.9793, 0.476, 0.4387], ["Ge", 0.28, 0.7531, 0.4435], ["Si", 0.4782, 0.9731, 0.4349], ["Ge", 0.7712, 0.2662, 0.442], ["Si", 0.4999, 0.5048, 0.4336], ["Ge", 0.7158, 0.7149, 0.4408], ["Si", 0.1055, 0.3666, 0.3925], ["Ge", 0.3705, 0.1223, 0.3965], ["Si", 0.1194, 0.8657, 0.4018], ["Ge", 0.3769, 0.6248, 0.3904], ["Si", 0.6191, 0.3653, 0.3968], ["Ge", 0.8826, 0.1273, 0.3944], ["Si", 0.6159, 0.8659, 0.3941], ["Ge", 0.8742, 0.6206, 0.3965], ["Si", 0.9978, 0.2447, 0.3471], ["Ge", 0.2396, 0.9939, 0.3528], ["Si", 0.001, 0.7481, 0.3528], ["Ge", 0.2404, 0.4959, 0.3508], ["Si", 0.4989, 0.2448, 0.3515], ["Ge", 0.7458, 0.9984, 0.3523], ["Si", 0.5017, 0.7467, 0.3478], ["Ge", 0.7435, 0.4954, 0.3516], ["Si", 0.1223, 0.125, 0.3062], ["Ge", 0.3778, 0.375, 0.3062], ["Si", 0.1223, 0.625, 0.3062], ["Ge", 0.3778, 0.875, 0.3062], ["Si", 0.6223, 0.125, 0.3062], ["Ge", 0.8778, 0.375, 0.3062], ["Si", 0.6223, 0.625, 0.3062], ["Ge", 0.8778, 0.875, 0.3062], ["Si", 0.0027, 0.0, 0.2625], ["Ge", 0.2472, 0.25, 0.2625], ["Si", 0.0027, 0.5, 0.2625], ["Ge", 0.2472, 0.75, 0.2625], ["Si", 0.5027, 0.0, 0.2625], ["Ge", 0.7472, 0.25, 0.2625], ["Si", 0.5027, 0.5, 0.2625], ["Ge", 0.7472, 0.75, 0.2625], ["Si", 0.1223, 0.375, 0.2187], ["Ge", 0.3778, 0.125, 0.2187], ["Si", 0.1223, 0.875, 0.2187], ["Ge", 0.3778, 0.625, 0.2187], ["Si", 0.6223, 0.375, 0.2187], ["Ge", 0.8778, 0.125, 0.2187], ["Si", 0.6223, 0.875, 0.2187], ["Ge", 0.8778, 0.625, 0.2187], ["Si", 0.0027, 0.25, 0.175], ["Ge", 0.2472, 0.0, 0.175], ["Si", 0.0027, 0.75, 0.175], ["Ge", 0.2472, 0.5, 0.175], ["Si", 0.5027, 0.25, 0.175], ["Ge", 0.7472, 0.0, 0.175], ["Si", 0.5027, 0.75, 0.175], ["Ge", 0.7472, 0.5, 0.175], ["Si", 0.1223, 0.125, 0.1312], ["Ge", 0.3778, 0.375, 0.1312], ["Si", 0.1223, 0.625, 0.1312], ["Ge", 0.3778, 0.875, 0.1312], ["Si", 0.6223, 0.125, 0.1312], ["Ge", 0.8778, 0.375, 0.1312], ["Si", 0.6223, 0.625, 0.1312], ["Ge", 0.8778, 0.875, 0.1312], ["Si", 0.0064, 0.0014, 0.0867], ["Ge", 0.2454, 0.2482, 0.0851], ["Si", 0.0057, 0.505, 0.0852], ["Ge", 0.2514, 0.745, 0.0868], ["Si", 0.5022, 0.0084, 0.0864], ["Ge", 0.7457, 0.2484, 0.0864], ["Si", 0.5055, 0.5029, 0.0873], ["Ge", 0.7461, 0.7493, 0.0886], ["Si", 0.1311, 0.3863, 0.0414], ["Ge", 0.3787, 0.1284, 0.0378], ["Si", 0.1251, 0.8706, 0.0437], ["Ge", 0.3866, 0.6265, 0.0421], ["Si", 0.6134, 0.3699, 0.0427], ["Ge", 0.8901, 0.1364, 0.043], ["Si", 0.6335, 0.885, 0.0468], ["Ge", 0.8579, 0.617, 0.0415], ["Si", 0.9886, 0.2813, 0.9988], ["Ge", 0.2684, 0.9753, 0.9949], ["Si", 0.0036, 0.8056, 0.988], ["Ge", 0.2629, 0.5016, 0.9945], ["Si", 0.4731, 0.2832, 0.9956], ["Ge", 0.7839, 0.9892, 0.0009], ["Si", 0.5002, 0.7803, 0.0044], ["Ge", 0.7573, 0.4681, 0.998], ["O", 0.2467, 0.9485, 0.8468], ["O", 0.3996, 0.8716, 0.9797], ["Sc", 0.4217, 0.7794, 0.6066], ["O", 0.0162, 0.4038, 0.8454], ["O", 0.5619, 0.9518, 0.7275], ["O", 0.4597, 0.0279, 0.5719], ["O", 0.8878, 0.7129, 0.993], ["O", 0.2596, 0.8558, 0.6129], ["Sc", 0.3152, 0.1011, 0.8611], ["O", 0.5737, 0.1378, 0.6647], ["O", 0.862, 0.9976, 0.7246], ["Sc", 0.1693, 0.9631, 0.7865], ["O", 0.5722, 0.6614, 0.7852], ["Sc", 0.79, 0.5149, 0.5188], ["O", 0.783, 0.1162, 0.5917], ["Sc", 0.7113, 0.6077, 0.7456], ["Sc", 0.917, 0.5485, 0.8218], ["O", 0.0738, 0.7774, 0.7213], ["Sc", 0.0002, 0.7876, 0.8537], ["O", 0.0296, 0.8608, 0.6442], ["O", 0.5248, 0.8962, 0.639], ["O", 0.4992, 0.0163, 0.8907], ["O", 0.8078, 0.7103, 0.7878], ["Sc", 0.2564, 0.5187, 0.6052], ["O", 0.1224, 0.0203, 0.7267], ["O", 0.9387, 0.9349, 0.8853], ["Sc", 0.6275, 0.1246, 0.9168], ["Sc", 0.7769, 0.7751, 0.5563], ["Sc", 0.3172, 0.7794, 0.8404], ["O", 0.1015, 0.2811, 0.7031], ["Sc", 0.4527, 0.5249, 0.7796], ["O", 0.1872, 0.4895, 0.8995], ["Sc", 0.8201, 0.0646, 0.5239], ["Sc", 0.905, 0.2482, 0.5935], ["O", 0.5535, 0.0285, 0.4734], ["O", 0.1345, 0.468, 0.559], ["O", 0.9295, 0.1841, 0.7853], ["Sc", 0.1768, 0.6587, 0.7584], ["O", 0.0998, 0.6454, 0.616], ["Sc", 0.9956, 0.6797, 0.6727], ["Sc", 0.1671, 0.2361, 0.6415], ["O", 0.6978, 0.7061, 0.6128], ["O", 0.9638, 0.1734, 0.5419], ["O", 0.742, 0.9603, 0.6529], ["O", 0.5788, 0.4668, 0.7341], ["O", 0.3693, 0.3771, 0.9823], ["O", 0.7392, 0.9415, 0.8107], ["O", 0.8816, 0.5388, 0.6486], ["O", 0.5944, 0.4438, 0.6515], ["Sc", 0.696, 0.0594, 0.7107], ["O", 0.2144, 0.1348, 0.799], ["O", 0.2798, 0.6676, 0.49], ["O", 0.884, 0.625, 0.5553], ["O", 0.5674, 0.7004, 0.7041], ["O", 0.4202, 0.4653, 0.4739], ["O", 0.2759, 0.0717, 0.6547], ["O", 0.267, 0.3923, 0.6512], ["Sc", 0.4751, 0.5596, 0.6825], ["O", 0.5881, 0.7449, 0.965], ["O", 0.0399, 0.2242, 0.9543], ["O", 0.2036, 0.0149, 0.9452], ["O", 0.043, 0.6513, 0.8], ["Sc", 0.9874, 0.1338, 0.7154], ["Sc", 0.4384, 0.0077, 0.6803], ["O", 0.0701, 0.5203, 0.4741], ["O", 0.9961, 0.1251, 0.646], ["O", 0.7585, 0.7179, 0.4947], ["O", 0.8293, 0.4056, 0.5733], ["Sc", 0.9881, 0.5144, 0.5901], ["O", 0.444, 0.1358, 0.8186], ["O", 0.7303, 0.5312, 0.9482], ["O", 0.5441, 0.2352, 0.9549], ["O", 0.3873, 0.6269, 0.6338], ["Sc", 0.2514, 0.4544, 0.8398], ["Sc", 0.2159, 0.6581, 0.921], ["Sc", 0.5167, 0.9292, 0.5237], ["Sc", 0.287, 0.0319, 0.5909], ["O", 0.6818, 0.9402, 0.5492], ["O", 0.2249, 0.2704, 0.8666], ["Sc", 0.5593, 0.3064, 0.6998], ["Sc", 0.6697, 0.777, 0.8238], ["O", 0.0224, 0.3554, 0.6261], ["Sc", 0.8748, 0.0466, 0.8388], ["O", 0.2737, 0.8126, 0.7764], ["O", 0.4987, 0.8644, 0.8148], ["O", 0.598, 0.6004, 0.456], ["O", 0.7497, 0.1982, 0.4909], ["Sc", 0.7112, 0.5196, 0.6106], ["O", 0.9988, 0.9136, 0.8033], ["O", 0.2084, 0.1927, 0.5815], ["O", 0.3458, 0.8706, 0.7027], ["O", 0.1593, 0.9747, 0.55], ["O", 0.6474, 0.207, 0.7454], ["O", 0.1163, 0.1054, 0.458], ["O", 0.3584, 0.519, 0.554], ["Sc", 0.2303, 0.4077, 0.7147], ["O", 0.3881, 0.8749, 0.4594], ["O", 0.4822, 0.7637, 0.547], ["O", 0.3768, 0.7325, 0.8994], ["Sc", 0.9082, 0.8357, 0.7523], ["Sc", 0.2304, 0.4813, 0.5056], ["O", 0.2213, 0.2888, 0.4907], ["Sc", 0.7946, 0.2938, 0.765], ["O", 0.3381, 0.5628, 0.7285], ["Sc", 0.034, 0.0457, 0.9236], ["O", 0.3912, 0.2969, 0.7236], ["O", 0.091, 0.7549, 0.9525], ["Sc", 0.0789, 0.2492, 0.8155], ["O", 0.0827, 0.5358, 0.7077], ["Sc", 0.3525, 0.2537, 0.7836], ["Sc", 0.9668, 0.4056, 0.6841], ["O", 0.8756, 0.659, 0.8735], ["Sc", 0.6787, 0.7937, 0.6662], ["O", 0.8229, 0.7297, 0.7033], ["Sc", 0.5815, 0.0298, 0.8292], ["O", 0.9348, 0.9348, 0.9752], ["O", 0.1586, 0.7332, 0.8687], ["O", 0.7157, 0.1282, 0.8613], ["O", 0.1987, 0.373, 0.7822], ["O", 0.0142, 0.1577, 0.8714], ["Sc", 0.0885, 0.335, 0.9009], ["O", 0.6494, 0.771, 0.8861], ["O", 0.6389, 0.5375, 0.549], ["Sc", 0.0933, 0.8228, 0.5849], ["O", 0.922, 0.9801, 0.4798], ["Sc", 0.6231, 0.0383, 0.6077], ["Sc", 0.4813, 0.5947, 0.521], ["Sc", 0.9014, 0.9848, 0.6261], ["Sc", 0.7632, 0.6877, 0.9263], ["O", 0.8585, 0.4081, 0.4617], ["O", 0.8795, 0.3691, 0.9832], ["Sc", 0.1792, 0.9113, 0.6817], ["O", 0.7109, 0.0127, 0.9529], ["O", 0.8152, 0.4694, 0.7745], ["O", 0.3088, 0.6069, 0.8116], ["O", 0.8545, 0.2775, 0.7067], ["Sc", 0.5061, 0.8389, 0.9169], ["Sc", 0.4601, 0.8134, 0.7509], ["O", 0.4157, 0.3922, 0.818], ["O", 0.9158, 0.8845, 0.5722], ["Sc", 0.1304, 0.1463, 0.5268]]}, "definitions": "The barrier for holes is the channel's valence edge less the insulator's, and that for electrons is the insulator's conduction edge less the channel's. By our own rule, the glass's valence edge passes over one filled level for every 20 anions, which in oxides usually puts it 0.2 to 0.7 eV under the highest, and with nitrogen can put it further. Its conduction edge passes over up to as many empty levels that are spread over fewer than ten atoms.", "run_times": ["r²SCAN and HSE06 on the channel's crystal in our DFT code (8 atoms): 40 s on 16 vCPUs (AMD EPYC).", "melt, quench and vibrations of the glass with PET-MAD, 6 runs (105 atoms): 959 to 2,937 s each on 4 vCPUs (AMD EPYC, Intel Xeon).", "r²SCAN relaxation of the glass in our DFT code, 6 runs (105 atoms): 75 to 466 s each on 16 vCPUs (AMD EPYC, Intel Xeon).", "levels of the glass in our DFT code, once with HSE06 and twice with dielectric-dependent PBE0, 6 runs (105 atoms): 253 to 497 s each on 16 vCPUs (AMD EPYC).", "melt and quench of the insulator on the channel with PET-MAD, 10 runs (229 atoms): 610 to 1,362 s each on 16 vCPUs (AMD EPYC, Intel Xeon).", "r²SCAN relaxation of the stack in our DFT code, 10 runs (229 atoms): 195 to 388 s each on 16 vCPUs (AMD EPYC, Intel Xeon)."]}